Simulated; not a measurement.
{"formula": "AsP", "space_group": "C2/m", "property": "point defect", "of": {"defect": "S on P's site"}, "method": {"name": "r²SCAN+rVV10 supercell at one k-point, searched from several starting structures in PBEsol, corrected for its size, and set against HSE06's band edges", "program": "VASP 6.6.1, with our DFT code for the band edges and the permittivity, and pydefect 0.10.1 for the correction", "known_error": "Twenty donors' levels were 0.15 eV from measured ones on average, but the seven deeper than 0.1 eV were 0.4 off and the worst 1.4; formation energies were 0.5 eV off for Schottky and Frenkel pairs, nearly all in halides, and a like calculation of neutral oxygen vacancies was 0.8 eV off; those tests had no host whose gap r²SCAN closes."}, "notes": ["Charges from +3 to −1 were calculated, in a supercell of 48 atoms whose images lie 11.0 Å apart. There, at one mean-value k-point, away from Γ, VASP relaxed 16 defect structures with PBEsol, and then, with r²SCAN+rVV10, the best at each charge that the defect held. A relaxation stops, often at its first step in the second functional, once it is predicted to gain under 4 meV more in the first or 8 meV in the second, and that gain is counted. One that runs out of steps may have up to 50 meV left. The size correction (after Kumagai and Oba) uses a static permittivity of 5.8 to 10.9 by axis, from our DFT code's perturbation theory with r²SCAN. That functional gives this crystal next to no gap, so the permittivity is a rough one, from a coarse k-mesh that avoids the points of high symmetry, and with the response to a field in HSE06."], "caution": "Some of these results are doubtful; see the notes after them.", "values": {"host_band_gap_eV": 0.27, "stable_charges": null, "transition_levels": [{"charges": "0/-1", "above_valence_band_eV": null, "below_conduction_band_eV": null}], "formation_energy_with_fermi_level_at_valence_band_top_eV": {"0": null, "-1": 0.85}, "formation_energy_with_fermi_level_in_mid_gap_eV": null, "growth_for_these_energies": {"favours_the_defect": "most", "chemical_potentials_from_elements_at_0_K_eV": {"S": -0.37, "P": 0.0}, "in_equilibrium_with": ["the phases into which the crystal would decompose, in its place", "elemental As", "elemental P", "solid As₂P₂S₇ from the Materials Project"]}}, "structure": {"cell": {"a": 10.958, "b": 3.417, "c": 5.94, "beta": 122.3}, "sites": [["As", "4i", 0.1722, 0, 0.338], ["P", "4i", 0.3127, 0, 0.143]], "relaxed_in": "r²SCAN+rVV10", "starting_structure": "a calculated one from the Alexandria database"}, "ground_state": {"method": "r²SCAN+rVV10", "program": "our DFT code", "energy_above_hull_meV_per_atom": 56, "magnetic_order": "none"}, "notes_on_the_results": {"notes": ["Aligned by the mean electrostatic potential, HSE06's valence-band top lies 0.17 eV below r²SCAN+rVV10's, and its conduction-band bottom 0.20 eV above r²SCAN+rVV10's, whose bands overlap by 0.10 eV with the supercell's settings. Since its bands meet or nearly do, r²SCAN+rVV10's edges needn't be the same states as HSE06's, so whatever rests on them is rough. Unless it is said below, a deep level stays put while those edges move, so its depth changes by that edge's shift.", "At a charge of −1, it has 1 P at 2.13 Å and 1 As at 2.30 Å, where P had 2 P at 2.28 Å and 1 As at 2.37 Å (of which 1 P is now 3.54 Å away), and lies 0.6 Å off the site, and one P atom has moved 0.8 Å away from the defect's site.", "These energies put the crystal 56 meV per atom above its competing phases of other formulas, so it is taken as level with them, which narrows the chemical potentials' range or fixes them.", "These further numbers aren't settled. A state at a charge of 0 isn't counted, since some of the charge is in a band. If it is counted, then by r²SCAN+rVV10's own states, at +1, 0 and −1, (0/−1) lies 0.05 eV above the valence-band top. A carrier in a wide orbital is counted from its band edge there, and moves with it from r²SCAN to HSE06. The energy of so spread a hole depends on the cell. At its one k-point, the perfect crystal's highest filled level lies 0.15 eV below the valence-band top.", "By a count of its electrons it could be a donor, but no run at a positive charge gave a state that is counted. r²SCAN's valence band lies above HSE06's, and may cover a donor level. So any level near that band may be wrong, and a positive charge may be stable. The hole at a charge of 0 may then be deep, so that charge's energy and levels aren't settled. That charge may be the lowest in mid-gap, so the energy there isn't settled.", "These numbers aren't settled, and are only for information. The charges that came out stable are 0 and −1. With the Fermi level at the valence-band top, the formation energy came out at 0.78 eV at a charge of 0. Counted from the valence-band top, the runs put the level (0/−1) at 0.07 eV. In mid-gap the formation energy came out at 0.72 eV.", "No growth is in equilibrium with so unstable a crystal. Its own atoms' chemical potentials are on average 0.06 eV higher than those that are used, and one element's may be many times that, which would shift the formation energies, but not the levels.", "With so narrow a gap in r²SCAN the bands are far from parabolic, so the band mass is rough, and so is a shallow level's depth. Only the nearest neighbours are listed, so longer bonds may be left out.", "The remaining notes are on the crystal's structure and ground state.", "Another structure of this formula, one from the Materials Project in space group C2/m too but with its atoms arranged differently, lies 31 meV per atom below the crystal.", "The ground state's bands, in r²SCAN+rVV10, touch or overlap only slightly, and that functional can close a real gap."]}, "run_times": {"this_property": ["Our DFT code, r²SCAN single point, 2 runs (4 atoms): 4 s (108 k-points) and 8 s (384 k-points) on 4 vCPUs (AMD EPYC).", "Our DFT code, r²SCAN single point (4 atoms, 2,304 k-points): 10 s on 16 vCPUs (AMD EPYC).", "Our DFT code, r²SCAN single point with band energies, 2 runs (4 atoms, 560 k-points): 8 s (bands at 614 k-points) and 15 s (bands at 2,242 k-points) on 16 vCPUs (AMD EPYC).", "Our DFT code, r²SCAN single point with band energies, 3 runs (4 atoms): from 7 s (225 k-points, bands at 4 k-points) to 11 s (560 k-points, bands at 30 k-points) on 4 vCPUs, summing to 27 s.", "Our DFT code, HSE06 single point with band energies, 4 runs (4 atoms, 189 k-points): from 63 s (bands at 5 k-points) to 99 s (bands at 11 k-points) on 16 vCPUs (Intel Xeon), summing to 5.5 min.", "Our DFT code, r²SCAN DFPT permittivity and Born charges with their ground state (4 atoms, 108 k-points): 3.5 min on 4 vCPUs (Intel Xeon).", "Our DFT code, HSE06 DFPT permittivity and Born charges with their ground state (4 atoms, 108 k-points): 27 min on 16 vCPUs (Intel Xeon).", "Our DFT code, r²SCAN DFPT Γ-point phonons with their ground state (4 atoms, 108 k-points): 15 s on 16 vCPUs (Intel Xeon).", "pydefect, finite-size charge corrections, 14 runs: 2 to 3 s each on 4 vCPUs (AMD EPYC), summing to 34 s.", "Its runs, timed or not, include those on the perfect crystal, and any on an element, but not those behind its hull of competing phases."]}}